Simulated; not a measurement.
{"formula": "CsTlAgCl3", "space_group": "P2_1/m", "property": "band gap", "method": {"name": "HSE06, without phonons or spin–orbit coupling, but for the values that name the coupling", "program": "dft"}, "notes": ["HSE06's band edges were sought on its k-mesh, at points where the ground state's bands lie at or near their edges, and where its own levels pointed to a narrower gap. So a place that symmetry doesn't fix is usually taken from those bands, and is only rough.", "The change that spin–orbit coupling makes to the gap is from HSE06 made self-consistent with it.", "In our tests on five halides of Tl or Pb, HSE06's gap with the coupling was 0.4 to 1.0 eV narrower than the measured one.", "Coordinates of k are in the reciprocal axes of the conventional cell."], "values": {"band_gap_eV": 4.09, "gap_type": "indirect, but nearly direct", "valence_top_at": "near k = (0, 0.17, 0.5)", "conduction_bottom_at": "zone-boundary point k = (0.5, 0, 0)", "least_direct_gap_eV": 4.12, "least_direct_gap_at": "zone-boundary point k = (0.5, 0, 0)", "band_gap_with_spin_orbit_eV": 4.05, "least_direct_gap_with_spin_orbit_eV": 4.07}, "structure": {"cell": {"a": 9.69, "b": 4.348, "c": 9.969, "beta": 101.49}, "sites": [["Cs", "2e", 0.1765, 0.25, 0.2175], ["Tl", "2e", 0.65, 0.25, 0.1634], ["Ag", "2e", 0.1158, 0.25, 0.6188], ["Cl", "2e", 0.1065, 0.25, 0.8675], ["Cl", "2e", 0.58, 0.25, 0.8593], ["Cl", "2e", 0.8299, 0.25, 0.5036]], "relaxed_in": "r²SCAN+rVV10", "starting_structure": "a calculated one from the Alexandria database"}, "ground_state": {"method": "r²SCAN+rVV10", "program": "dft", "energy_above_hull_meV_per_atom": 51, "band_gap_eV": 3.39, "band_gap_with_spin_orbit_eV": 3.35, "magnetic_order": "none"}, "notes_on_the_results": {"on_the_method": {"known_error": "In our tests on ten ionic halides to which it gave 4 to 6 eV, HSE06 was 1.1 to 2.6 eV narrower than the measured band gap."}}, "run_times": {"this_property": ["HSE06 single point with band energies, 2 runs (12 atoms, 12 k-points): 15 s (bands at 3 k-points) and 24 s (bands at 5 k-points) on 16 vCPUs (Intel Xeon).", "HSE06+SOC single point with band energies (12 atoms, 12 k-points, bands at 3 k-points): 53 s on 16 vCPUs (AMD EPYC).", "Together these used 25 vCPU-minutes."]}}